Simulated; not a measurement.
{"formula": "MnIn2TiO6", "space_group": "R3", "property": "Bader charges", "method": {"name": "r²SCAN+U (U = 1.7 eV on Mn and 1.4 eV on Ti), with Bader's analysis of the density", "program": "our DFT code", "known_error": "In our tests on over 100 crystals, our DFT code's and VASP's mean charges of an element differed by 0.01 e in the median, and by about 0.3 e at most, in perchlorates, where our DFT code's match a calculation with all the electrons."}, "notes": ["A Bader charge is not an oxidation state: in a salt it's usually smaller, and in an alloy it also counts how the atoms share the space.", "Our own script averages the atoms' charges, and gives any maximum of the density on a bond between two like atoms of a non-metal or metalloid to those atoms.", "The remaining notes are on the crystal's structure and ground state.", "In our tests on oxides of divalent Mn or Ni, the gap in r²SCAN with a U was mostly too narrow, by up to 1.8 eV.", "r²SCAN+U can choose the wrong magnetic order, or give one to a crystal that really has none."], "caution": "The crystal's structure or ground state is in some doubt; see the notes after the results.", "values": {"mean_charges_e": {"Mn": 1.54, "In": 1.97, "Ti": 2.37, "O": -1.31}, "mean_basin_volumes_Å3": {"Mn": 10.1, "In": 11.9, "Ti": 7.0, "O": 12.9}}, "structure": {"cell": {"a": 5.357, "c": 14.28}, "sites": [["Mn", "3a", 0, 0, 0], ["In", "3a", 0, 0, 0.2196], ["In", "3a", 0, 0, 0.7201], ["Ti", "3a", 0, 0, 0.5086], ["O", "9b", 0.0075, 0.7182, 0.6071], ["O", "9b", 0.0333, 0.3328, 0.1141]], "relaxed_in": "r²SCAN+U (U = 1.7 eV on Mn and 1.4 eV on Ti)", "starting_structure": "a calculated one from the Alexandria database"}, "ground_state": {"method": "r²SCAN+U", "program": "our DFT code", "energy_above_hull_meV_per_atom": 54, "magnetic_order": "ferromagnetic", "kind_of_order_is_decided_in_this_method": false}, "notes_on_the_results": {"notes": ["The remaining notes are on the crystal's structure and ground state.", "The magnetic order is undecided, since the lowest states are too close to rank with confidence.", "The gap depends on the order: in r²SCAN+U and on the same k-points, another state, with opposed spins and no net moment, has a gap that is 0.29 eV wider."]}, "run_times": {"this_property": ["Our DFT code, r²SCAN+U single point with Bader charges (10 atoms, 392 k-points, spin-polarised): 22 s on 16 vCPUs (AMD EPYC)."]}}